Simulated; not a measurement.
{"formula": "Ag2MgNiF6", "space_group": "Fm-3m", "property": "altermagnetism and spin splitting", "method": {"name": "r²SCAN+U (U = 2.4 eV on Ni)", "program": "dft", "known_error": "Its classing of a given order agreed with a second analysis for all 137 antiferromagnets in our tests, so it is as sure as the calculated order and structure."}, "notes": ["These values belong to the calculated collinear order, which may well not be the real one, and another order would have others.", "The remaining notes are on the crystal's structure and ground state.", "In our tests on five chlorides and bromides, the gap in r²SCAN with a U was up to 1.5 eV too narrow. We have tested no fluoride, whose gap may be several eV too narrow.", "r²SCAN+U can choose the wrong magnetic order, or give one to a crystal that really has none."], "values": {"is_altermagnet": false, "largest_spin_moment_within_a_sphere_μB": 1.75}, "structure": {"cell": {"a": 7.862}, "sites": [["Ag", "8c", 0.25, 0.25, 0.25], ["Mg", "4a", 0, 0, 0], ["Ni", "4b", 0.5, 0.5, 0.5], ["F", "24e", 0.248, 0, 0]], "relaxed_in": "r²SCAN+U (U = 2.4 eV on Ni)", "starting_structure": "a calculated one from the Alexandria database"}, "ground_state": {"method": "r²SCAN+U", "program": "dft", "energy_above_hull_meV_per_atom": 24, "magnetic_order": "antiferromagnetic"}, "notes_on_the_results": {"notes": ["In the calculated order, spins are opposed in 2/3 of the Ni–Ni pairs at 5.56 Å and in none at 7.86 Å. The real crystal's pattern can be another.", "It isn't an altermagnet, since a translation takes one spin's atoms to the other's, which makes the two spins' bands the same at every k-point. None of the orders that were searched is one."]}}